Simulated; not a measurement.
{"film": "borosilicate glass with four B to 15 Si", "guest": "In", "method": "Plane-wave PAW DFT in our DFT code, at Γ, in fixed periodic cells with one added atom of the guest. Many starts were proposed by a learned potential, and r²SCAN found every structure here, with a cutoff of 330 eV, coarse grids and a held total spin. Energies are single points at those structures, with a free spin and the program's search for lower electronic states, in r²SCAN, r²SCAN+rVV10 and PBEsol at 570 eV, and in HSE06 and DD-PBE0 at 510 eV. (The cutoffs are smooth, and the program's warnings quote their upper ends, 10% higher.) Another method may prefer another site, spin or path than r²SCAN's. DD-PBE0 is PBE0 with 1/ε∞ of exact exchange, here 0.47. A full shell with a wide gap was tested for a magnetic state only in r²SCAN. There is no spin–orbit coupling, and no thermal or zero-point term. A cell's highest filled and lowest empty Kohn–Sham levels are given where they lie at the guest, shifted for its images, which can put them outside the gap.", "cells": "The film is modelled by 5 periodic cells, with no surface, which were chosen from 12 for a low energy and a wide gap. Each was built from chosen groups, with no dangling bond, by Wooten, Winer and Weaire's bond switching on our own rough springs, at a chosen 2.12 g/cm³, so its chemistry is assumed, and a deposited film has more defects. The learned potential PET-MAD-S 1.6 then relaxed each, with or without a brief anneal, and kept whichever of 40 or more local disturbances lowered it, and r²SCAN+rVV10 relaxed it to zero stress. This record uses 2 of them.", "check_against_measurements": "We found no measured energy of solution or charge level to check these against. Ten ions' bonds in silica, two silicate glasses and As₂Se₃ were a mean of 3.7% from those in X-ray absorption, and mostly too long, which missed our mark of 3%. The measured ions have compensating charges nearby, which these lack, and six are in a glass of another composition.", "known_errors": "Cells scatter by a median 0.14 eV, and in 10 trials another seed's first search moved the stablest energy by a mean of 0.15 eV (each about 6% of a typical one), and at worst by 0.65 eV. In cells four times as large, 9 energies at charge +1 moved by a mean of 0.02 eV (about 1%), 16 at +2 by 0.10 eV (2%), and 10 at higher charges by 0.25 eV (5%), and at worst by 0.53 eV. About a tenth of charged sites have a potential that is centred away from the guest, and can be further off. VASP's r²SCAN, at the same structures, differed from 21 energies of solution by a mean of 0.04 eV (1.5%). A search twice as hard found a site over 0.1 eV lower for 16 of 81 charges, and ended that much higher for 3. Real films have rarer and deeper sites, and other defects, than a few small cells do, and their density may differ.", "film_alone": {"atoms_in_a_cell": {"Si": 30, "B": 8, "O": 72}, "density_g_per_cm3": 2.11, "r²SCAN_permittivity_at_Γ_as_a_median_of_three_cells": {"static": 3.62, "optical": 2.11}, "gap_at_Γ_eV": {"r²SCAN": 6.36, "r²SCAN+rVV10": 6.22, "PBEsol": 5.68, "HSE06": 7.48, "DD-PBE0": 10.54}}, "definitions": "An energy of solution is that of moving one atom from its own crystal (tetragonal In, relaxed in each semilocal method on a dense mesh), or from the vacuum, to the lowest site found in a cell. Any electrons go to or from the middle of that method's gap. A real contact sets another Fermi level, and each eV higher adds the charge × 1 eV, so a negative energy needn't mean that the metal dissolves. A charge is the whole cell's, and needn't be the guest's oxidation state. Its images are corrected by Kumagai and Oba's scheme. Charges from 0 to +3 were tried. A learned potential relaxed over 100 starts in a cell, in its voids and its bonds, and at each charge r²SCAN relaxed the lowest few and some others. The guest replaces no atom, so a slow reaction with the film could end lower. A charge has values only if r²SCAN leaves no loose electron, hole or spin in the film in at least half of the cells, though the film's own bonds may take up or give a pair of electrons. A level under 0 or over the gap lies in a band. Two of the film's atoms count as bonded up to 0.33 Å over their covalent radii's sum, unless both are Si, Ge, B or P and they share two or more N, O or C neighbours. A bond is listed as broken or made only if their distance also changes by over 0.5 Å, and a metal's contacts with metals, Si or Ge aren't listed.", "stablest_charge_at_mid-gap": {"r²SCAN": "+1", "r²SCAN+rVV10": "+1", "PBEsol": "+1", "HSE06": "+1", "DD-PBE0": "+1"}, "its_mean_energy_of_solution_eV": {"from_its_crystal": {"r²SCAN": 0.5, "r²SCAN+rVV10": 0.36, "PBEsol": 0.69}, "from_the_free_atom": {"r²SCAN": -1.9, "r²SCAN+rVV10": -2.28, "PBEsol": -2.04, "HSE06": -1.98, "DD-PBE0": -2.29}}, "references'_moments_μB": {"the_free_atom": 1.0}, "mean_charge_levels_over_the_valence_edge_eV": {"r²SCAN": {"+3/+1": -0.29, "+1/0": 4.7}, "r²SCAN+rVV10": {"+3/+1": -0.27, "+1/0": 4.69}, "PBEsol": {"+3/+1": -0.52, "+1/0": 4.42}, "HSE06": {"+3/+1": 0.49, "+1/0": 5.64}, "DD-PBE0": {"+3/+1": 2.48, "+1/0": 7.58}}, "methods_agree_on": {"the_stablest_charge": true, "the_sign_from_its_crystal": true, "the_sign_from_the_free_atom": true}, "by_charge": {"0": {"mean_from_its_crystal_eV": {"r²SCAN": 2.02, "r²SCAN+rVV10": 1.94, "PBEsol": 2.27}, "mean_from_the_free_atom_eV": {"r²SCAN": -0.37, "r²SCAN+rVV10": -0.7, "PBEsol": -0.46, "HSE06": -0.08, "DD-PBE0": 0.02}, "r²SCAN_lowest_sites": {"cell 1": {"from_its_crystal_eV": 2.07, "film's_bonds_changed": "none", "neighbours_Å": "B 2.81", "guest's_Bader_charge_e": 0.45, "cell's_moment_μB": 1.0, "guest's_Hirshfeld_moment_μB": 0.48, "highest_filled_level": {"over_the_film's_valence_edge_eV": 4.35, "share_on_the_guest": 0.45}, "lowest_empty_level": {"over_the_film's_valence_edge_eV": 5.89, "share_on_the_guest": 0.64}, "atoms_within_3.6_Å_of_the_guest_xyz": "B -2.56 -1.09 -0.39; O -2.14 2.06 -0.55; O -2.63 -0.32 -1.56; O 0.15 -3.18 -0.68; O -0.92 -2.66 1.64; O -0.65 3.03 1.31; O -2.35 -2.46 -0.59; Si -1.21 -3.29 0.18; O -3.41 -0.67 0.66"}, "cell 2": {"from_its_crystal_eV": 1.97, "film's_bonds_changed": "none", "neighbours_Å": "none (the nearest is O at 2.69)", "guest's_Bader_charge_e": 0.32, "cell's_moment_μB": 1.0, "guest's_Hirshfeld_moment_μB": 0.57, "highest_filled_level": {"over_the_film's_valence_edge_eV": 4.49, "share_on_the_guest": 0.53}, "lowest_empty_level": {"over_the_film's_valence_edge_eV": 5.85, "share_on_the_guest": 0.61}, "atoms_within_3.6_Å_of_the_guest_xyz": "O -1.34 -2.23 0.68; B -0.10 -2.83 0.40; O 1.27 0.72 -2.69; O -0.92 -0.56 -3.20; O 0.03 -3.47 -0.82"}}}, "+1": {"mean_from_its_crystal_eV": {"r²SCAN": 0.5, "r²SCAN+rVV10": 0.36, "PBEsol": 0.69}, "mean_from_the_free_atom_eV": {"r²SCAN": -1.9, "r²SCAN+rVV10": -2.28, "PBEsol": -2.04, "HSE06": -1.98, "DD-PBE0": -2.29}, "r²SCAN_lowest_sites": {"cell 1": {"from_its_crystal_eV": 0.59, "charge_correction_in_that_eV": 0.45, "film's_bonds_changed": "none", "neighbours_Å": "none (the nearest is O at 2.72)", "guest's_Bader_charge_e": 0.93, "cell's_moment_μB": 0, "highest_filled_level": {"over_the_film's_valence_edge_eV": -0.58, "share_on_the_guest": 0.54}, "lowest_empty_level": {"over_the_film's_valence_edge_eV": 4.56, "share_on_the_guest": 0.62}, "atoms_within_3.6_Å_of_the_guest_xyz": "O 0.76 -2.58 0.42; O -0.85 2.67 0.91; O -2.68 1.26 -0.37; O 2.34 0.98 1.65; O -0.37 1.76 -2.59; O -3.00 -1.22 -0.18; O 2.13 1.48 -2.03; O 2.79 -1.54 1.05; B 2.13 -2.64 0.61; Si -2.13 2.75 -0.09; Si 1.05 1.21 -3.17; O 0.99 -0.39 -3.43"}, "cell 2": {"from_its_crystal_eV": 0.41, "charge_correction_in_that_eV": 0.44, "film's_bonds_changed": "none", "neighbours_Å": "none (the nearest is O at 2.68)", "guest's_Bader_charge_e": 0.92, "cell's_moment_μB": 0, "highest_filled_level": {"over_the_film's_valence_edge_eV": -0.66, "share_on_the_guest": 0.54}, "lowest_empty_level": {"over_the_film's_valence_edge_eV": 4.79, "share_on_the_guest": 0.58}, "atoms_within_3.6_Å_of_the_guest_xyz": "O 2.21 0.86 -1.25; O -1.62 0.37 -2.28; O 1.66 -1.93 1.73; O -0.76 3.09 0.35; O 1.04 -3.07 -0.44; B 1.99 1.39 -2.52; O -0.90 2.63 -2.21; O -2.16 -2.13 -1.90; O 1.25 -1.93 -2.76; O 3.49 0.05 0.84; B -1.40 1.58 -2.92; O -2.82 -2.21 0.36"}}}, "+2": {"mean_from_its_crystal_eV": {"r²SCAN": 3.97, "r²SCAN+rVV10": 3.75, "PBEsol": 4.1}, "mean_from_the_free_atom_eV": {"r²SCAN": 1.57, "r²SCAN+rVV10": 1.11, "PBEsol": 1.38, "HSE06": 1.33, "DD-PBE0": 0.63}, "r²SCAN_lowest_sites": {"cell 1": {"from_its_crystal_eV": 4.28, "charge_correction_in_that_eV": 1.72, "film's_bonds_changed": "none", "neighbours_Å": "O 2.39, O 2.44, O 2.48, O 2.56", "guest's_Bader_charge_e": 1.5, "cell's_moment_μB": 1.0, "guest's_Hirshfeld_moment_μB": 0.61, "highest_filled_level": {"over_the_film's_valence_edge_eV": -1.47, "share_on_the_guest": 0.49}, "lowest_empty_level": {"over_the_film's_valence_edge_eV": -0.37, "share_on_the_guest": 0.56}, "atoms_within_3.6_Å_of_the_guest_xyz": "O -1.09 -1.85 -1.06; O -2.13 -0.79 0.89; O -1.78 1.60 0.66; O 0.34 2.02 -1.52; O 1.27 -2.13 1.19; O 1.72 -0.04 -2.23; Si -2.01 -2.31 0.27; Si -3.07 0.56 0.72; Si 1.84 1.59 -2.11; Si -1.35 3.18 0.97"}, "cell 2": {"from_its_crystal_eV": 3.66, "charge_correction_in_that_eV": 1.7, "film's_bonds_changed": "none", "neighbours_Å": "O 2.25, O 2.27, O 2.55, O 2.57", "guest's_Bader_charge_e": 1.52, "cell's_moment_μB": 1.0, "guest's_Hirshfeld_moment_μB": 0.64, "highest_filled_level": {"over_the_film's_valence_edge_eV": -1.34, "share_on_the_guest": 0.53}, "lowest_empty_level": {"over_the_film's_valence_edge_eV": -0.07, "share_on_the_guest": 0.59}, "atoms_within_3.6_Å_of_the_guest_xyz": "O -1.94 0.47 1.04; O 0.40 -0.90 2.05; O 1.77 1.74 0.58; O 0.13 -2.55 0.23; O -2.44 0.35 -1.21; B -2.90 0.62 0.03; Si 0.78 -2.52 1.73; O 1.45 2.05 -2.03; B 0.94 -0.20 3.15; O 1.09 1.13 3.00; B -2.33 0.52 2.44; Si 2.05 2.77 -0.72; O 0.94 -1.43 -3.14"}}}, "+3": {"mean_from_its_crystal_eV": {"r²SCAN": 7.43, "r²SCAN+rVV10": 7.12, "PBEsol": 7.41}, "mean_from_the_free_atom_eV": {"r²SCAN": 5.04, "r²SCAN+rVV10": 4.47, "PBEsol": 4.69, "HSE06": 4.53, "DD-PBE0": 3.29}, "r²SCAN_lowest_sites": {"cell 1": {"from_its_crystal_eV": 7.64, "charge_correction_in_that_eV": 3.79, "film's_bonds_changed": "none", "neighbours_Å": "O 2.16, O 2.19, O 2.23, O 2.24, O 2.24, O 2.40, O 2.48, O 2.60", "guest's_Bader_charge_e": 2.07, "cell's_moment_μB": 0, "lowest_empty_level": {"over_the_film's_valence_edge_eV": 0.75, "share_on_the_guest": 0.43}, "atoms_within_3.6_Å_of_the_guest_xyz": "O -0.08 -0.04 -2.16; O 1.35 1.27 1.16; O -1.12 1.29 1.44; O -0.94 -1.82 0.90; O 0.95 -2.00 -0.34; O 2.03 0.70 -1.09; O -2.20 -0.67 -0.91; O -1.32 2.12 -0.71; B -0.04 -2.75 0.32; B -1.90 2.08 0.52; Si 0.23 1.78 2.29; Si 1.57 -0.02 -2.48; Si -1.72 -0.30 -2.47; Si 2.45 1.85 0.01; Si -2.56 -1.67 0.37; B 1.76 -2.47 -1.44; O 2.04 -1.56 -2.39"}, "cell 2": {"from_its_crystal_eV": 7.23, "charge_correction_in_that_eV": 3.67, "film's_bonds_changed": "none", "neighbours_Å": "O 2.19, O 2.19, O 2.19, O 2.25, O 2.25, O 2.30, O 2.62", "guest's_Bader_charge_e": 2.07, "cell's_moment_μB": 0, "lowest_empty_level": {"over_the_film's_valence_edge_eV": 0.73, "share_on_the_guest": 0.43}, "atoms_within_3.6_Å_of_the_guest_xyz": "O -1.48 -1.21 1.06; O 0.76 -0.89 1.85; O -0.17 1.12 -1.87; O -1.22 1.89 -0.03; O 0.35 -1.61 -1.54; O 1.71 1.18 0.97; O -2.07 -0.88 -1.33; B -1.24 1.93 -1.42; Si -0.68 -1.47 2.50; Si 2.07 0.08 2.20; O 2.16 0.10 -2.13; O -1.43 1.37 2.32; Si 1.39 1.52 -2.34; Si -2.77 -1.50 0.05; Si -1.14 -1.79 -2.36; Si 1.85 -1.48 -2.38; O 1.87 2.57 -1.24; Si -1.86 2.60 1.37; Si 2.44 2.56 0.27"}}}}, "run_times": ["the guest's starting places, by geometry alone, 2 runs: 36 to 37 s each on 4 vCPUs (Intel Xeon).", "relaxations with a learned potential, and not DFT, 16 runs (111 atoms): 5 to 37 s each on one shared H100.", "relaxations at each charge, in r²SCAN at the searches' cutoff, in our DFT code, 2 runs (111 atoms): 3,728 to 4,365 s each on 8 vCPUs (AMD EPYC 9755).", "single points in r²SCAN, then r²SCAN+rVV10, then PBEsol, with the search for lower states, in our DFT code, 10 runs (110 to 111 atoms): 58 to 645 s each on 8 vCPUs (AMD EPYC, Intel Xeon).", "single points in HSE06, then DD-PBE0, with the search for lower states, in our DFT code, 2 runs (110 atoms): 16 to 19 s each on one H200.", "single points in HSE06, then DD-PBE0, with the search for lower states, in our DFT code, 8 runs (111 atoms): 16 to 32 s each on one H100.", "relaxations of the film with the guest taken out, in r²SCAN at the searches' cutoff, in our DFT code, 2 runs (110 atoms): 472 to 1,046 s each on 4 vCPUs (Intel Xeon).", "single points in r²SCAN, with the search for lower states, in our DFT code (110 atoms): 228 s on 8 vCPUs (Intel Xeon).", "the free atom in r²SCAN, in our DFT code (1 atoms): 252 s on 8 vCPUs (AMD EPYC).", "the free atom in r²SCAN+rVV10, in our DFT code (1 atoms): 210 s on 8 vCPUs (AMD EPYC).", "the free atom in PBEsol, in our DFT code (1 atoms): 164 s on 8 vCPUs (AMD EPYC).", "the free atom in HSE06, in our DFT code (1 atoms): 143 s on 8 vCPUs (AMD EPYC).", "the free atom in DD-PBE0, in our DFT code (1 atoms): 186 s on 8 vCPUs (AMD EPYC).", "the guest's own crystal, relaxed in r²SCAN, in our DFT code (1 atoms): 46 s on 8 vCPUs (AMD EPYC).", "the guest's own crystal, relaxed in r²SCAN+rVV10, in our DFT code (1 atoms): 32 s on 8 vCPUs (AMD EPYC).", "the guest's own crystal, relaxed in PBEsol, in our DFT code (1 atoms): 26 s on 8 vCPUs (AMD EPYC)."]}